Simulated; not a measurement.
{"formula": "C9H10ClNO2", "space_group": "P-1", "property": "refractive index and optical absorption", "method": {"name": "r²SCAN+rVV10 by independent particles, moved to HSE06's gap, without excitons, local fields, phonons or spin–orbit coupling", "program": "dft", "known_error": "In our tests on three crystals of molecules or rare-gas atoms the refractive index was 6 to 9% too high, partly because their relaxed cells are denser than the measured ones."}, "notes": ["Local fields, which are strong in a molecule or a molecular ion, would lower the index most along its bonds, and can halve the birefringence, though they hardly changed a carbonate's.", "The onsets rest on HSE06's gap, which is too narrow in such crystals, and leave out excitons, which lower a real edge and so take back much of that error, or reverse it. In our two tests, that gap lay 0.3 and 0.4 eV above the measured edge of absorption.", "The remaining notes are on the crystal's structure and ground state.", "In a crystal of molecules, the gap in r²SCAN+rVV10 was typically 35 to 45% narrower than by G₀W₀ in our tests."], "caution": "Some of these results are doubtful; see the notes after them.", "values": {"refractive_index_at_long_wavelengths": 1.84, "electronic_permittivity": 3.39, "refractive_index_at_589_nm": 1.92, "refractive_index_at_589_nm_by_polarisation": {"at 26° from a": 1.58, "at 5° from b": 2.0, "at 18° from c": 2.15}, "birefringence_at_long_wavelengths": 0.478, "birefringence_at_589_nm": 0.566, "abbe_number": 11, "onset_of_direct_absorption_at_1_per_μm_eV": 3.0, "onset_above_band_gap_eV": 0.06, "onset_of_direct_absorption_at_10_per_μm_eV": 3.27, "direct_absorption_at_589_nm_per_μm": 0, "efficiency_of_an_ideal_solar_cell_0.5_μm_thick_by_direct_absorption_percent": 4.1}, "structure": {"cell": {"a": 7.085, "b": 8.17, "c": 8.444, "alpha": 78.08, "beta": 85.39, "gamma": 66.03}, "sites": [["C", "2i", 0.1402, 0.1866, 0.2067], ["C", "2i", 0.1624, 0.0079, 0.2124], ["C", "2i", 0.2215, 0.8838, 0.3552], ["C", "2i", 0.2299, 0.1205, 0.4835], ["C", "2i", 0.2576, 0.9361, 0.4949], ["C", "2i", 0.264, 0.1825, 0.6187], ["C", "2i", 0.3196, 0.814, 0.6435], ["C", "2i", 0.3208, 0.0585, 0.7637], ["C", "2i", 0.3488, 0.8763, 0.7749], ["H", "2i", 0.0953, 0.2913, 0.0984], ["H", "2i", 0.1325, 0.9689, 0.1052], ["H", "2i", 0.1635, 0.3685, 0.3238], ["H", "2i", 0.2391, 0.7443, 0.361], ["H", "2i", 0.2875, 0.3777, 0.6971], ["H", "2i", 0.309, 0.4635, 0.9371], ["H", "2i", 0.3428, 0.673, 0.6524], ["H", "2i", 0.3467, 0.105, 0.8678], ["H", "2i", 0.3956, 0.7834, 0.8901], ["H", "2i", 0.523, 0.4009, 0.8508], ["O", "2i", 0.2426, 0.3557, 0.5967], ["O", "2i", 0.3879, 0.3934, 0.8547], ["N", "2i", 0.1729, 0.2368, 0.338], ["Cl", "2i", 0.1758, 0.5969, 0.1319]], "relaxed_in": "r²SCAN+rVV10", "starting_structure": "a measured one from the Crystallography Open Database"}, "ground_state": {"method": "r²SCAN+rVV10", "program": "dft", "energy_above_hull_meV_per_atom": 170, "magnetic_order": "none"}, "notes_on_the_results": {"notes": ["Every transition is moved up by 0.73 eV, which makes the least direct gap 2.98 eV, as in HSE06. The band gap in HSE06 is 2.95 eV, and without phonons nothing is absorbed between the two.", "The transition across r²SCAN+rVV10's least direct gap, at Γ, is forbidden or nearly so: its Kane energy 2|p|²/m is under 0.01 eV. The first transition at that point whose mean Kane energy is 1 eV or more lies 1.62 eV higher.", "Some polarisation reaches 1 per μm at 2.98 eV, but from 3.74 to 3.97 eV none does, and only at 4.09 eV do they all. The first polarisation lies nearly perpendicular to the ac plane and the last at 33° from b, 26° apart. In between, the strongest absorption falls back to 0.00 per μm, at 3.83 eV.", "Up to 10 eV, the mean ε₂, smoothed by 0.1 eV, has 6 peaks, of which the lowest in energy and the most prominent are 1.4 at 3.3 eV, 8.3 at 4.7 eV, 3.7 at 5.8 eV and 1.3 at 8.3 eV.", "Sunlight (AM1.5G) offers 2.2 mA/cm² above the band gap of 2.95 eV, of which a film 500 nm thick on a mirror, with no reflection at its front, absorbs 1.7. With only the radiative loss of a perfect absorber with that gap, a film's efficiency would be 4.1%.", "A weaker band lies below the main absorption, and the onset at 1 per μm may be either's."]}, "run_times": {"this_property": ["HSE06 single point with band energies (46 atoms, 24 k-points, bands at 4 k-points): 17 s on 32 vCPUs (AMD EPYC).", "r²SCAN+rVV10 single point with independent-particle optics (46 atoms, 48 k-points, 179 bands, k·p interpolation between the k-points): 36 s on 16 vCPUs (AMD EPYC).", "r²SCAN+rVV10 single point with independent-particle optics (46 atoms, 48 k-points, 1 k-point for the optics, 60 empty bands): 30 s on 16 vCPUs (AMD EPYC).", "Together these used 27 vCPU-minutes."]}}